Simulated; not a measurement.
{"formula": "LaMg2Al", "space_group": "F-43m", "property": "Bader charges", "method": {"name": "r²SCAN, with Bader's analysis of the density", "program": "our DFT code", "known_error": "In our tests on over 100 crystals, our DFT code's and VASP's mean charges of an element differed by 0.01 e in the median, and by about 0.3 e at most, in perchlorates, where our DFT code's match a calculation with all the electrons."}, "notes": ["Sites are numbered by element in the order of the structure's list, and are given only where an element's atoms differ by 0.05 e or more.", "A Bader charge is not an oxidation state: in a salt it's usually smaller, and in an alloy it also counts how the atoms share the space.", "Our own script averages the atoms' charges, and gives any maximum of the density on a bond between two like atoms of a non-metal or metalloid to those atoms.", "Electrons between the atoms, as in an electride, count as an atom's unless the density has a maximum there."], "structure": {"cell": {"a": 7.294}, "sites": [["La", "4a", 0, 0, 0], ["Mg", "4b", 0.5, 0.5, 0.5], ["Mg", "4c", 0.25, 0.25, 0.25], ["Al", "4d", 0.75, 0.75, 0.75]], "relaxed_in": "r²SCAN", "starting_structure": "a calculated one from the Alexandria database"}, "values": {"mean_charges_e": {"La": 0.72, "Mg": 0.71, "Al": -2.14}, "charges_of_unlike_sites_e": {"Mg1": 1.38, "Mg2": 0.04}, "mean_basin_volumes_Å3": {"La": 27.6, "Mg": 14.7, "Al": 40.1}}, "ground_state": {"method": "r²SCAN", "program": "our DFT code", "energy_above_hull_meV_per_atom": 75, "magnetic_order": "none"}, "notes_on_the_results": {"notes": ["The remaining notes are on the crystal's structure and ground state.", "Another structure of this formula, one from Alexandria in space group Cmcm, lies 32 meV per atom below the crystal."]}, "run_times": {"this_property": ["Our DFT code, r²SCAN single point with Bader charges (4 atoms, 13×13×13 k-mesh): 14 s on 4 vCPUs (Intel Xeon)."]}}